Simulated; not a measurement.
{"title": "The binding of Ru–N pairs in Al", "host": {"structure": "face-centred cubic", "space_group": "Fm-3m (225)", "sites_in_the_supercell": 108, "its_shortest_side_Å": 12.0}, "method": "Plane-wave PAW DFT in VASP 6.6.1, at 0 K and with no zero-point energy, in one periodic supercell of the ideal crystal. The learned potential PET-MAD proposed starts, and r²SCAN relaxed them. PBEsol and RPBE are single points on those structures, scaled to each one's own volume, and might themselves prefer others. r²SCAN is corrected to a denser k-mesh, on which the other two ran self-consistently. All three share r²SCAN's correction for elastic images. Relaxations were at a fixed lattice, at 420 eV on a 2×2×2 shifted mesh. The pairs' began shaken, and any symmetry that they nearly ended with was then made exact. The guests' values are from final single points at 500 eV, on a 4×4×4 shifted mesh in r²SCAN, with Gaussian smearing of 0.2 eV extrapolated to none. The denser mesh is 6×6×6 shifted, with r²SCAN's density held, so VASP warns of its stress and forces, which aren't used. For the binding at 2.13, 3.45 and 4.29 Å, the pair and its lone guests were relaxed further, on forces corrected to those final settings, wherever that lowered them. The potential relaxed 35 placings of the pair, and r²SCAN 3 of those: the nearest few, and the potential's lowest. So a lower form, or a bound one further apart, can have been missed. Sites are compared without the correction for images, with a replaced atom going to the bulk. Alone, Ru was first relaxed without spin, and then given a starting moment in the final point. No lone moment over 0.15 μB lasted, and the pairs ran without spin. A run with spin began with a few cycles of PBEsol+U, which aren't meant to converge, so that its moments started full. No value has a U.", "definitions": "A binding energy is the total energy of the two lone guests' cells, less that of the pair's cell and the perfect one, so it's positive where they attract. It's corrected for each cell's elastic energy with its periodic images, by point dipoles in an anisotropic continuum, from r²SCAN's stresses and stiffness in all three methods. Each guest is on the site that r²SCAN found lowest for it alone, of those listed as tried, and may shift in a pair. Only the lowest place of each sort is given, and another, such as a second kind of void, can lie within 0.03 eV. The host lacks only the atoms that the guests replace. No further vacancy, antisite or third guest takes part, and nothing precipitates, though any of those may lie far lower. Spins are collinear, with no spin–orbit coupling. A relaxation volume is that by which the free crystal would swell, and a moment is that in the atom's own sphere. A guest's neighbours are the host's atoms up to 0.35 Å beyond its nearest. A lone guest's offset of under 0.1 Å from its site may only be left from a shaken start.", "lab_check": "Pairs of a substitutional and an interstitial guest missed our mark against measurements. For O with Ti, V and Ta in Nb, r²SCAN binds too weakly by 0.19, 0.14 and 0.24 eV (27, 25 and 80%), so its mean error is 37% of their mean binding, where the mark was 30%. The signs and the order are right. Those measurements (Lauf and Altstetter, Acta Metall. 27, 1979) rest on a model of trapping in alloys of a few per cent. No other host, and no interstitial but O, was checked.", "known_errors": "The cell's size is probably the largest error. Going from 108 to 256 atoms moved r²SCAN's binding energy of the closest pair by 0.004 eV (2%) for Al–Al in Cu and 0.005 (10%) for Cu–Cu in Al, but by 0.08 (48%) for Ti–O in Al, whose greatest fell by 0.06 (60%). So one of under about 0.1 eV may be the cell's, even where the methods agree. Relaxing at the coarser settings can leave 0.02 eV, which is 20% of a weak binding of 0.1 eV. In five cases, denser meshes moved r²SCAN's by up to 0.024 eV (at most 14% of a case's largest), and the other two methods', with the shared correction, by up to 0.04 (at most 42%). In two, a higher cutoff with harder datasets moved them by up to 0.008 eV (5%). Those tests moved a lone guest's relaxation volume by up to 1.3 Å³ (20%). A harder search with the same potential, from another seed, found no lower pair in 6 of 6 cases. All these tests were in Al or Cu, but for one of the self-consistent mesh in Mo. Halving the smearing moves a binding energy by 0.005 eV on average (5% of a weak one), and by up to 0.025. No second code has repeated these values.", "host's_volume_per_atom_Å³": {"r²SCAN": 15.85, "PBEsol": 16.19, "RPBE": 16.76}, "lone_guests_in_r²SCAN": {"Ru": {"site": "in place of Al", "neighbours_Å": "12 Al at 2.74", "off_its_site_Å": 0.0, "Bader_charge": -3.42, "moment_μB": 0.0, "relaxation_volume_Å³": -8.4, "principal_elastic_dipoles_eV": [-4.9, -4.9, -4.9]}, "N": {"site": "between the sites", "other_sites_tried_eV_above_it": {"started in a vacancy of Al, but a host atom then left its own site": 0.78}, "neighbours_Å": "4 Al at 1.85", "Bader_charge": -2.47, "relaxation_volume_Å³": 11.1, "principal_elastic_dipoles_eV": [6.5, 6.5, 6.5]}}, "pairs": [{"distance_Å": 2.13, "binding_energy_eV": {"r²SCAN": -0.873, "PBEsol": -0.784, "RPBE": -0.791}, "of_which_the_corrections_eV": {"for_images": -0.019, "r²SCAN's_to_the_densest_mesh": 0.153}, "r²SCAN": {"shared_neighbours": 0, "host's_largest_move_Å": 0.12, "Ru": {"neighbours_Å": "3 Al at 2.56, 6 Al at 2.76", "off_its_site_Å": 0.33, "Bader_charge": -2.86}, "N": {"neighbours_Å": "3 Al at 1.82", "Bader_charge": -2.17}}}, {"distance_Å": 3.45, "binding_energy_eV": {"r²SCAN": -0.016, "PBEsol": -0.026, "RPBE": -0.033}, "of_which_the_corrections_eV": {"for_images": -0.02, "r²SCAN's_to_the_densest_mesh": 0.1}, "r²SCAN": {"shared_neighbours": 2, "host's_largest_move_Å": 0.16, "Ru": {"neighbours_Å": "2 Al at 2.70, 1 Al at 2.71, 2 Al at 2.72, 2 Al at 2.75, 2 Al at 2.77, 2 Al at 2.79, 1 Al at 2.81", "off_its_site_Å": 0.09, "Bader_charge": -3.36}, "N": {"neighbours_Å": "1 Al at 1.83, 3 Al at 1.85", "Bader_charge": -2.47}}}, {"distance_Å": 4.29, "binding_energy_eV": {"r²SCAN": 0.037, "PBEsol": 0.03, "RPBE": 0.022}, "of_which_the_corrections_eV": {"for_images": -0.02, "r²SCAN's_to_the_densest_mesh": 0.119}, "r²SCAN": {"shared_neighbours": 1, "host's_largest_move_Å": 0.17, "Ru": {"neighbours_Å": "1 Al at 2.66, 8 Al at 2.75, 3 Al at 2.76", "off_its_site_Å": 0.01, "Bader_charge": -3.35}, "N": {"neighbours_Å": "3 Al at 1.85, 1 Al at 1.86", "Bader_charge": -2.47}}}], "greatest_binding_energy_of_these_eV": {"r²SCAN": 0.037, "PBEsol": 0.03, "RPBE": 0.022}, "the_methods'_agreement": {"the_closest_form": "repels in r²SCAN, PBEsol and RPBE", "each_method's_lowest_form": "attracts in r²SCAN, PBEsol and RPBE", "methods_that_prefer_another_form_than_r²SCAN's_by_over_0.02_eV": "none"}, "pairing_constant": {"about": "The number of pairs over the product of the lone guests' numbers, all three counted per host atom, in a dilute solution at equilibrium. It's summed over the listed forms that bind, each by its number of orientations, and has no vibrational or magnetic entropy, so it's good only to an order of magnitude at best. It's less sure where a lone guest rattles on its site, as F does in Cu, whose 24 orientations could as well count as one. The guests may not move fast enough to reach it.", "log10_at_100_°C": {"r²SCAN": 1.6, "PBEsol": 1.5, "RPBE": 1.4}, "log10_at_400_°C": {"r²SCAN": 1.4, "PBEsol": 1.3, "RPBE": 1.2}}, "atoms_near_r²SCAN's_lowest_pair_Å": "Ru 0.00 0.00 0.00; N -2.95 -0.99 -2.95; Al -1.90 -2.05 -4.04; Al -4.04 -2.05 -1.90; Al -1.88 0.08 -1.88; Al -4.03 0.05 -4.03; Al 1.95 1.94 0.01; Al 0.01 1.94 1.95; Al -1.93 -1.96 0.05; Al 0.05 -1.96 -1.93; Al -1.93 0.00 1.96; Al 1.96 0.00 -1.93; Al 1.95 -1.94 0.01; Al 0.01 -1.94 1.95; Al 1.95 0.00 1.95; Al -1.94 1.96 0.02; Al 0.02 1.96 -1.94; Al -1.96 2.01 -3.97; Al -3.97 2.01 -1.96; Al -1.96 -4.01 -1.96; Al -4.02 0.01 0.05; Al 0.05 0.01 -4.02; Al -3.98 -4.02 -3.98; Al -1.98 0.00 -6.01; Al -6.01 0.00 -1.98; Al -3.98 -2.01 -6.00; Al -6.00 -2.01 -3.98", "doubts": ["Some of these results are doubtful; see the notes after them."], "notes_on_the_results": {"doubts": ["At 3.45 and 4.29 Å, the correction to the densest mesh is over half the size of r²SCAN's binding energy, and a denser one could change it again. The methods share that mesh, so their agreement doesn't test it."]}, "run_times": ["a reference's energy against its size, by r²SCAN in VASP (1 atoms): 53 s on 32 vCPUs (AMD EPYC).", "a reference's energy against its size, by PBEsol in VASP (1 atoms): 31 s on 32 vCPUs (AMD EPYC).", "a reference's energy against its size, by RPBE in VASP (1 atoms): 35 s on 32 vCPUs (AMD EPYC).", "a relaxation by r²SCAN at the quick settings, in VASP, 16 runs (108 to 109 atoms): 159 to 1,739 s each on 32 vCPUs (AMD EPYC, Intel Xeon).", "the strained host, for its stiffness, by r²SCAN in VASP, 6 runs (1 atoms): 191 to 357 s each on 32 vCPUs (AMD EPYC).", "tests of the perfect cell for a distortion and a moment, by r²SCAN in VASP (108 atoms): 1,274 s on 32 vCPUs (AMD EPYC).", "a single point by r²SCAN at the final settings, and on a denser mesh with its density held, in VASP, 12 runs (108 to 109 atoms): 887 to 6,899 s each on 32 vCPUs (AMD EPYC, Intel Xeon).", "a search with the learned potential PET-MAD, 6 runs: 35 to 111 s each on 8 vCPUs (AMD EPYC, Intel Xeon).", "a single point by PBEsol at the final settings, in VASP, 8 runs (108 to 109 atoms): 220 to 3,498 s each on 32 vCPUs (AMD EPYC, Intel Xeon).", "a single point by RPBE at the final settings, in VASP, 8 runs (108 to 109 atoms): 303 to 3,310 s each on 32 vCPUs (AMD EPYC, Intel Xeon)."]}